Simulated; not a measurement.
{"formula": "Y5Pd4Pt", "space_group": "P4/mmm", "property": "orbital make-up of the electronic states", "method": {"name": "r²SCAN, with Löwdin's projections of the states", "program": "our DFT code", "known_error": "In our tests on 61 crystals, our DFT code and VASP agreed within 0.05 eV on a centre and 1 point on a share nine times in ten, but another choice of orbitals often changes a share by 10 to 60% of itself, and typically moves a centre by 0.1 eV, or by 0.3 for an early metal's d and 0.7 for a metal's p."}, "notes": ["Our DFT code projects the states on free atoms' orbitals, made orthogonal by Löwdin's method, and our own script averages over energy, so counts and shares are approximate.", "A shell's centre is the mean energy of the middle 80% of its filled states, over all its element's atoms, and its marks are the means around their 10% and 90% points. Its count includes its share of the bonds, so a formally empty shell has one too.", "Energies are from the Fermi level, and states are counted down to −12 eV, or −17 for Y 4d. A shell may have gaps between its marks, so its centre is a mean and needn't be a level. Weight in a distant band can pull a mark far out, and the centre too.", "Densities of states are of both spins, and are converged to about 5%, except beside narrow peaks and in dips. Those at the Fermi level are averaged over about 0.1 eV, so beside a steep edge they take in its tail.", "The rest of the states lies in shells that aren't named, such as most elements' outer s, or in no orbital, as between the atoms. Most metals' empty p shells aren't projected on, so their neighbours' counts and shares take in part of that weight.", "The d shell of Y is wide enough to take in part of the neighbours' states, so its weight in the filled states and at the Fermi level can be too high.", "These states are calculated without spin–orbit coupling, which would split Pt 5d."], "structure": {"cell": {"a": 3.491, "c": 17.508}, "sites": [["Y", "1a", 0, 0, 0], ["Y", "2g", 0, 0, 0.2005], ["Y", "2g", 0, 0, 0.4018], ["Pd", "2h", 0.5, 0.5, 0.1001], ["Pd", "2h", 0.5, 0.5, 0.3001], ["Pt", "1d", 0.5, 0.5, 0.5]], "relaxed_in": "r²SCAN", "starting_structure": "a calculated one from the Alexandria database"}, "values": {"filled_shells": {"Y 4d": {"electrons_per_atom": 2.0, "centre_eV": -2.58, "lower_mark_eV": -4.4, "upper_mark_eV": -0.3}, "Pd 4d": {"electrons_per_atom": 9.3, "centre_eV": -3.42, "lower_mark_eV": -4.2, "upper_mark_eV": -2.5}, "Pt 5d": {"electrons_per_atom": 9.0, "centre_eV": -3.56, "lower_mark_eV": -4.4, "upper_mark_eV": -2.3}}, "states_at_the_fermi_level_per_eV_per_atom": 0.54, "mean_states_per_eV_per_atom_in_ranges_from_the_fermi_level": {"−1.5 to 0 eV": 0.45, "−0.3 to 0 eV": 0.55, "0 to 0.3 eV": 0.59, "0 to 1.5 eV": 0.91}, "shares_at_the_fermi_level_percent": {"Y 4d": 57, "Pd 4d": 13, "Pt 5d": 4, "the rest": 27}, "states_at_the_fermi_level_per_eV_per_atom_of_its_element": {"Y 4d": 0.61, "Pd 4d": 0.17, "Pt 5d": 0.21}}, "ground_state": {"method": "r²SCAN", "program": "our DFT code", "energy_above_hull_meV_per_atom": 44, "magnetic_order": "none"}, "notes_on_the_results": {"notes": ["Within 1.5 eV of the Fermi level the density of states, per eV and atom and averaged over about 0.1 eV, is highest (1.58) at +1.35 eV. Within 1.5 eV of the Fermi level it is lowest (0.29) at −1.10 eV."]}, "run_times": {"this_property": ["Our DFT code, r²SCAN single point with density of states (10 atoms, 300 k-points, 1,444-point k-mesh for the density of states): 20 s on 16 vCPUs (AMD EPYC)."]}}